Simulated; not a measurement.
{"formula": "Ba2Ge5Si3O18", "space_group": "P-6", "property": "electric field gradients and quadrupole couplings", "method": {"name": "r²SCAN", "program": "dft", "known_error": "In our tests on 74 crystals, 83 quadrupole couplings of various elements lay typically 10% from the measured ones, and within 25% four times in five, though small ones can be far off."}, "notes": ["The gradients are for atoms at rest. Vzz is the tensor's principal value of largest size. A coupling is the size of eQVzz/h, for the isotope's tabulated quadrupole moment Q (Stone, IAEA, INDC(NDS)-0833, 2021). A site's number counts its element's sites in the structure's order.", "The remaining notes are on the crystal's structure and ground state.", "The gap in r²SCAN is typically 20 to 30% too narrow, by our tests."], "structure": {"cell": {"a": 6.692, "c": 9.763}, "sites": [["Ba", "2g", 0, 0, 0.2532], ["Ge", "2h", "1/3", "2/3", 0.2579], ["Ge", "3j", 0.4496, 0.0247, 0], ["Si", "3k", 0.457, 0.4153, 0.5], ["O", "3j", 0.3845, 0.2518, 0], ["O", "3k", 0.4105, 0.1481, 0.5], ["O", "6l", 0.0987, 0.6666, 0.3628], ["O", "6l", 0.1152, 0.4237, 0.1487]], "relaxed_in": "r²SCAN", "starting_structure": "a calculated one from the Materials Project"}, "values": {"sites": {"Ba": {"Vzz_1e21_V_per_m2": 15.7, "asymmetry": 0.0, "isotope": "137Ba", "quadrupole_coupling_size_MHz": 89.4, "highest_NQR_line_MHz": 44.7}, "Ge1": {"Vzz_1e21_V_per_m2": -0.74, "asymmetry": 0.0, "isotope": "73Ge", "quadrupole_coupling_size_MHz": 3.5, "highest_NQR_line_MHz": 0.583}, "Ge2": {"Vzz_1e21_V_per_m2": 8.17, "asymmetry": 0.55, "isotope": "73Ge", "quadrupole_coupling_size_MHz": 38.7, "highest_NQR_line_MHz": 6.29}, "Si": {"Vzz_1e21_V_per_m2": 3.05, "asymmetry": 0.46}, "O1": {"Vzz_1e21_V_per_m2": 11.0, "asymmetry": 0.71, "Vzz_axis": "at right angles to c", "isotope": "17O", "quadrupole_coupling_size_MHz": 6.79, "highest_NQR_line_MHz": 1.88}, "O2": {"Vzz_1e21_V_per_m2": 7.97, "asymmetry": 0.43, "Vzz_axis": "at right angles to c", "isotope": "17O", "quadrupole_coupling_size_MHz": 4.93, "highest_NQR_line_MHz": 1.43}, "O3": {"Vzz_1e21_V_per_m2": 8.59, "asymmetry": 0.54, "Vzz_axis": "at 25° to its shortest bond (to Si)", "isotope": "17O", "quadrupole_coupling_size_MHz": 5.32, "highest_NQR_line_MHz": 1.52}, "O4": {"Vzz_1e21_V_per_m2": 11.1, "asymmetry": 0.57, "Vzz_axis": "at 13° to its shortest bond (to Ge)", "isotope": "17O", "quadrupole_coupling_size_MHz": 6.86, "highest_NQR_line_MHz": 1.95}}}, "ground_state": {"method": "r²SCAN", "program": "dft", "energy_above_hull_meV_per_atom": 12, "magnetic_order": "none"}, "notes_on_the_results": {"notes": ["By Löwdin's projections, O1's p orbital along the axis of Vzz holds 1.50 electrons, and the two across it 1.78 each on average; O3's p orbital along the axis of Vzz holds 1.57 electrons, and the two across it 1.79 each on average; O4's p orbital along the axis of Vzz holds 1.51 electrons, and the two across it 1.78 each on average. These counts move charge from anions to cations, so they compare only between sites with like neighbours, and to about 0.03 electron. In our tests such counts followed large changes of a gradient, but not always those of about 10%."]}, "run_times": {"this_property": ["r²SCAN single point with electric field gradients (28 atoms, 144 k-points): 14 s on 16 vCPUs (AMD EPYC).", "r²SCAN single point (28 atoms, 144 k-points): 17 s on 16 vCPUs (AMD EPYC).", "Together these used 8.3 vCPU-minutes."]}}